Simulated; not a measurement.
{"formula": "NaSc(SeO3)2", "space_group": "Pnma", "property": "relaxed structure and ground state", "method": {"name": "optB88-vdW", "program": "VASP 6.6.1", "in_general": "The crystal is relaxed with density functional theory in VASP, a plane-wave PAW code, using optB88-vdW, a nonlocal van der Waals functional, with spin. DFT starts from a learned potential's guess (PET-MAD or PET-OMat) where that lies near the starting structure, and from the starting structure too where the guess goes far. A few collinear magnetic orders are tried wherever a moment survives, and the relaxation keeps the starting symmetry unless such an order lowers it. All this is at 0 K, for perfectly ordered crystals, without zero-point energy, spin–orbit coupling or a Hubbard U. VASP gives the energies, forces and stresses, and our own optimiser moves the atoms and the cell, with the stress corrected for the finite cutoff."}, "structure": {"cell": {"a": 12.708, "b": 5.544, "c": 8.181}, "sites": [["Na", "4c", 0.1095, 0.25, 0.011], ["Sc", "4c", 0.4021, 0.25, 0.2029], ["Se", "4c", 0.2065, 0.25, 0.4976], ["Se", "4c", 0.4262, 0.25, 0.7825], ["O", "4c", 0.3371, 0.25, 0.4397], ["O", "4c", 0.4767, 0.25, 0.9779], ["O", "8d", 0.0058, 0.5113, 0.1955], ["O", "8d", 0.2112, 0.0059, 0.6293]], "relaxed_in": "optB88-vdW", "starting_structure": "a measured one from the Crystallography Open Database", "before_relaxation": {"space_group": "Pnma", "cell": {"a": 12.807, "b": 5.465, "c": 8.141}, "sites": [["Na", "4c", 0.1139, 0.25, 0.0119], ["Sc", "4c", 0.4001, 0.25, 0.1999], ["Se", "4c", 0.2076, 0.25, 0.4948], ["Se", "4c", 0.4312, 0.25, 0.7818], ["O", "4c", 0.3338, 0.25, 0.4359], ["O", "4c", 0.4751, 0.25, 0.9762], ["O", "8d", 0.0029, 0.5123, 0.1993], ["O", "8d", 0.2102, 0.0089, 0.6233]]}}, "values": {"volume_Å3_per_atom": 14.41, "density_g_per_cm3": 3.71, "formation_energy_eV_per_atom": -1.885, "band_gap_eV": 3.79, "least_direct_gap_eV": 3.83, "magnetic_order": "none"}, "measured": ["Measured at 298 K: a = 12.807 Å, b = 5.465 Å and c = 8.141 Å (Song and Ok, Inorganic Chemistry, 2015; COD 4342919). The relaxed volume is 1.2% larger. In the measured cell, the relaxed fractional coordinates put every atom within 0.07 Å of its measured place."], "notes_on_the_results": {"notes": ["Relaxed NaSc(SeO₃)₂: space group Pnma, 40 atoms in the primitive cell, 14.41 Å³ per atom, 3.71 g/cm³", "Neighbours: Na has 8 O at 2.47 to 2.91 Å [1 more O at 3.48 Å]. Sc has 6 O (1 at 2.07, 3 at 2.11 and 2 at 2.13 Å) [ScO₆ octahedron, angles 83 to 94°]. Se1 and Se2 have 3 O at 1.72 to 1.73 Å [SeO₃ trigonal pyramid]. O1 has 1 Se at 1.73 Å, 1 Sc at 2.11 Å (Se–O–Sc 129°) and 2 Na at 2.91 Å. O2 has 1 Se at 1.72 Å and 1 Sc at 2.07 Å (Se–O–Sc 131°). O3 has 1 Se at 1.73 Å, 1 Sc at 2.13 Å (Se–O–Sc 132°) and 2 Na at 2.47 and 2.60 Å. O4 has 1 Se at 1.73 Å, 1 Sc at 2.11 Å (Se–O–Sc 133°) and 1 Na at 2.85 Å. The shortest Na–Sc distance is 3.52 Å and Na–Na 3.93 Å.", "Formation energy: −1.885 eV per atom, from bcc Na (space group Im-3m), hcp Sc (space group P6_3/mmc), trigonal Se (space group P3_121) and O₂ molecules.", "Magnetism: no moments survive from a start with parallel spins.", "Band gap (optB88-vdW): 3.79 eV, indirect, from Γ to a point near k = (0, 0.07, 0.42). The least direct gap is 3.83 eV, at a point near k = (0, 0.17, 0). Here k is in the reciprocal axes of the conventional cell."]}, "run_times": {"this_calculation": ["The learned potential PET-MAD, first guess at the structure, which DFT may not use (40 atoms): 17 s on 4 vCPUs (AMD EPYC).", "VASP, optB88-vdW single point, 2 runs (40 atoms): 2.8 min (12 k-points, spin-polarised, light settings) and 3.5 min (36 k-points) on 32 vCPUs (Intel Xeon).", "The learned potential PET-OMat, finite-difference Hessian to precondition DFT's relaxation (40 atoms): 11 s on 4 vCPUs (Intel Xeon).", "VASP, optB88-vdW relaxation (40 atoms, 12 k-points, 4 steps): 5.8 min on 32 vCPUs (AMD EPYC).", "VASP, optB88-vdW single point with band energies (40 atoms, 16 k-points, bands at 119 k-points): 19 min on 32 vCPUs (Intel Xeon).", "Together these used 16 vCPU-hours."]}}